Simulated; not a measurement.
{"formula": "Li3NiMn3O8", "space_group": "P-1", "property": "refractive index and optical absorption", "method": {"name": "r²SCAN+U by independent particles, moved to HSE06's gap, without excitons, local fields, phonons or spin–orbit coupling", "program": "dft", "known_error": "We have no test on magnets, and in our tests on 54 other crystals with direct gaps over 1.2 eV, it missed the refractive index measured below the gap by 3% on average."}, "notes": ["In a magnet one shift for all transitions is crude, and those within an ion's own shell, which colour many such crystals, are missing.", "The onsets share the error of HSE06's gap. In our tests on 44 magnetic insulators of 3d metals, HSE06 missed the measured gap, mostly an edge of absorption, by 0.7 eV on average, and was usually too wide.", "Coordinates of k are in the reciprocal axes of the conventional cell.", "The remaining notes are on the crystal's structure and ground state.", "In our tests on oxides, the gap in r²SCAN with a U missed measured ones by 0.5 eV on average, and was about as often too wide as too narrow.", "r²SCAN+U can choose the wrong magnetic order, or give one to a crystal that really has none."], "caution": "The crystal's structure or ground state is in some doubt; see the notes after the results.", "values": {"refractive_index_at_long_wavelengths": 2.2, "electronic_permittivity": 4.85, "refractive_index_at_589_nm": 2.31, "refractive_index_at_589_nm_by_polarisation": {"at 35° from c": 2.13, "at 56° from b": 2.37, "at 23° from a": 2.42}, "birefringence_at_long_wavelengths": 0.256, "birefringence_at_589_nm": 0.292, "abbe_number": null, "onset_of_direct_absorption_at_1_per_μm_eV": 2.81, "onset_above_band_gap_eV": 0.81, "onset_of_direct_absorption_at_10_per_μm_eV": 3.93, "direct_absorption_at_589_nm_per_μm": 0, "efficiency_of_an_ideal_solar_cell_0.5_μm_thick_by_direct_absorption_percent": 5.0}, "structure": {"cell": {"a": 5.702, "b": 5.783, "c": 5.848, "alpha": 118.96, "beta": 118.75, "gamma": 90.41}, "sites": [["Li", "1a", 0, 0, 0], ["Li", "1d", 0.5, 0, 0], ["Li", "1g", 0, 0.5, 0.5], ["Ni", "1c", 0, 0.5, 0], ["Mn", "1b", 0, 0, 0.5], ["Mn", "1e", 0.5, 0.5, 0], ["Mn", "1f", 0.5, 0, 0.5], ["O", "2i", 0.2341, 0.2392, 0.9443], ["O", "2i", 0.2371, 0.2089, 0.4774], ["O", "2i", 0.243, 0.7763, 0.495], ["O", "2i", 0.2864, 0.7605, 0.0476]], "relaxed_in": "r²SCAN+U (U = 2.4 eV on Ni and 1.7 eV on Mn)", "starting_structure": "a calculated one from the Materials Project"}, "ground_state": {"method": "r²SCAN+U", "program": "dft", "energy_above_hull_meV_per_atom": 41, "magnetic_order": "ferrimagnetic", "kind_of_order_is_decided_in_this_method": false}, "notes_on_the_results": {"notes": ["Every transition is moved up by 1.29 eV, which makes the least direct gap 2.61 eV, as in HSE06. The band gap in HSE06 is 2.00 eV, and without phonons nothing is absorbed between the two.", "The transition across r²SCAN+U's least direct gap, at a point near k = (0.4, 0.37, −0.44), is weak: its Kane energy 2|p|²/m is 0.01 eV, as a mean over polarisations. The first transition at that point whose mean Kane energy is 1 eV or more lies 2.55 eV higher.", "Some polarisation reaches 1 per μm at 2.68 eV, and at 3.34 eV all of them do, a spread of 0.65 eV. The first polarisation lies at 55° from c and the last at 42° from b, 69° apart. In between, the strongest absorption falls back to 2.0 per μm, at 3.27 eV.", "Up to 10 eV, the mean ε₂, smoothed by 0.1 eV, has peaks of 5.9 at 5.1 eV and 5.9 at 6.8 eV.", "The mean index rises by 0.1016 from 656 to 486 nm, for an Abbe number of 12.9, which doesn't count, since the crystal absorbs at or near those wavelengths.", "Sunlight (AM1.5G) offers 14.5 mA/cm² above the band gap of 2.00 eV, of which a film 500 nm thick on a mirror, with no reflection at its front, absorbs 3.3 by direct transitions. With only the radiative loss of a perfect absorber with that gap, a film's efficiency would be 5.0%. With so indirect a gap a real film also absorbs with a phonon's help, as silicon does, and could be far more efficient.", "The remaining notes are on the crystal's structure and ground state.", "Learned potentials relaxed some other structures of this formula and put them higher, and DFT didn't calculate them, so one may still be lower.", "The magnetic order is undecided, since the lowest states are too close to rank with confidence.", "The gap depends on the order: in r²SCAN+U and on the same k-points, another state, with opposed spins and no net moment, has a gap that is 0.29 eV wider."]}, "run_times": {"this_property": ["HSE06 single point with band energies (15 atoms, 48 k-points, bands at 6 k-points, spin-polarised): 39 s on 16 vCPUs (Intel Xeon).", "r²SCAN+U single point with independent-particle optics (15 atoms, 280 k-points, 140-point k-mesh for the optics, 120 bands, k·p interpolation between the k-points, spin-polarised): 1.7 min on 16 vCPUs (Intel Xeon).", "r²SCAN+U single point with independent-particle optics (15 atoms, 280 k-points, 1 k-point for the optics, 39 empty bands, spin-polarised): 73 s on 16 vCPUs (Intel Xeon).", "Together these used 57 vCPU-minutes."]}}